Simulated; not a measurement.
{"material": "amorphous SiO₂/largely crystalline HfO₂ with an oxide layer of 50% Nb and 50% Y", "family": "dipole layers between amorphous silica and largely crystalline hafnia", "design": {"dopant": "Nb", "codopant": "Y", "share": 50}, "added_cations_1e14_per_cm2": {"Nb": 3.63, "Y": 3.63}, "method": "Learned potentials made this structure. NEP89 quenched the two films, and PET-MAD relaxed them, and then, with every mass set to 25 u, melted the middle of the stack at 5000 K, held it at 3200 K for 4.5 ps, cooled it to 1400 K in 9 ps and then to 100 K, and relaxed it. r²SCAN at 500 eV (PAW, Γ point, dipole correction) then relaxed it for up to 12 steps, towards 0.12 eV/Å. Atoms tagged 0 stayed where the potentials put them, and those tagged 2 moved as one body. The undoped stacks' and crystalline oxides' values were calculated beforehand in the DFT code, with the same PAW files. A threshold shift is the vacuum step of a blank, which is the same stack with a layer of HfO₂, less this stack's.", "check_against_measurements": "This method missed its check: for six elements, differences between mean shifts were 0.32 V off, where 0.25 was allowed and predicting no change gives 0.44. That supports a large change's direction, and not its size. The other quantities are unchecked. No measured shift was compared for Nb. Measured with Y alone, in other stacks: −0.14 V for 0.1 nm of its oxide, and −0.22 V for 0.7 nm (Zheng et al., IEEE Transactions on Electron Devices, 2022).", "limits": "There is no silicon channel, gate metal or fixed charge, and the layer was put at the interface by hand. The potentials have no explicit long-range electrostatics. PET-MAD's energies favour large dipoles more than r²SCAN's do, so it probably exaggerates differences between layers. The slab's free faces can set its gap. The melt's height is fixed by an assumed volume for each oxide, which the added thickness mostly repeats.", "note": "This is one small glass. Its step scatters from glass to glass by 0.6 to 1.2 V, depending on the layer, so only the mean of many is a prediction. A state's shares are as the DFT code divides it among the atoms, and another division would give other shares.", "zero_of_the_shifts": "The blank only adds HfO₂ to HfO₂, which should shift nothing, yet its vacuum step lies 0.26 ± 0.05 V from that of the stack with no layer, for an unknown cause. So the zero of these shifts is unsure by about that much, and those from the blank were mostly more negative than the measured ones. This layer's mean shift is negative from the blank and positive from the stack with no layer, so the calculation doesn't show which way it moves a threshold.", "threshold_shift_of_all_cells_V": {"mean": -0.158, "standard_error": 0.061, "cells": 126, "mean_from_the_stack_with_no_layer": 0.104}, "r2SCAN": {"vacuum_step_hafnia_less_silica_eV": -0.983, "slab_gap_eV": 3.528, "highest_filled_state_shares": {"Si": 0.0, "O": 0.95, "Hf": 0.05, "Nb": 0.0, "Y": 0.0}, "lowest_empty_state_shares": {"Si": 0.0, "O": 0.32, "Hf": 0.04, "Nb": 0.63, "Y": 0.01}, "threshold_shift_V": 0.131, "largest_force_left_eV_per_angstrom": 0.109, "dopants": {"Nb": {"effective_coordination_number": 4.58, "oxygen_bond_angstrom": 1.923, "share_of_its_oxygens_on_Si": 0.24, "share_of_its_oxygens_on_Hf": 0.47}, "Y": {"effective_coordination_number": 4.51, "oxygen_bond_angstrom": 2.232, "share_of_its_oxygens_on_Si": 0.53, "share_of_its_oxygens_on_Hf": 0.29}}, "Si_O_Si_bridges": 40, "oxygens_on_one_Si": 16, "O_O_bonds": 0}, "structure_from_the_learned_potentials": {"cell_angstrom": [10.5, 10.5, 29.0], "elements": "Si O Si O O O O O O Si O O O O Si Si O Si O Si O O O O Si O Si Si O O Si O O Si Si Si O O O Si O Si O O O Si Si Si Si O O O O O O O O O O O Si Si O O Si O O Si O O O O O O O Hf Hf O O Hf O O O Hf O O Hf O Hf O O Hf O Hf O O Hf Hf O O Hf O O Hf O O O O Hf Hf Hf O O O O O Hf O Hf O O O O O O O O Hf Hf O O O Hf Hf Hf O O O O O O Hf Hf O O O O O O O O O O Nb O O O O Nb O Y O O Y Nb Y Nb Y", "tags": "000101000011010100011110011110011111011001010010000110010001110111100011112121111121212121212111112212112121222211122122222112111221221212221222111111111111111111111111", "positions_angstrom": [[9.522, 5.212, 6.284], [1.116, 10.161, 7.494], [8.882, 2.516, 6.277], [4.572, 0.182, 11.22], [2.77, 6.05, 5.451], [8.865, 7.804, 12.52], [8.828, 3.955, 5.5], [6.67, 3.954, 8.85], [2.35, 8.626, 5.569], [1.227, 9.735, 5.904], [1.03, 4.817, 13.23], [6.845, 6.416, 11.776], [7.623, 1.512, 6.01], [4.363, 8.454, 9.795], [9.323, 7.994, 6.223], [3.387, 4.497, 9.041], [2.025, 3.406, 5.189], [4.542, 7.228, 8.734], [2.175, 1.933, 7.24], [3.587, 9.768, 10.343], [8.877, 1.325, 10.284], [0.686, 1.784, 9.356], [3.278, 2.614, 13.45], [5.944, 7.46, 7.916], [6.15, 8.318, 6.536], [6.517, 0.485, 13.008], [1.045, 3.212, 17.188], [9.835, 7.789, 9.377], [2.851, 0.225, 9.27], [8.635, 5.38, 7.651], [1.447, 2.0, 5.782], [7.032, 10.152, 10.585], [6.185, 2.144, 10.787], [10.182, 4.007, 12.942], [8.525, 6.463, 11.729], [10.02, 2.491, 10.273], [1.71, 0.561, 5.061], [4.253, 3.142, 9.33], [9.923, 7.864, 15.484], [3.375, 7.465, 6.02], [9.518, 6.581, 5.441], [6.08, 0.652, 11.456], [7.717, 8.217, 6.116], [4.413, 5.764, 9.358], [3.365, 7.484, 7.645], [2.111, 4.739, 6.165], [0.933, 8.85, 11.562], [8.258, 4.146, 8.626], [6.875, 0.624, 7.176], [3.033, 4.495, 7.46], [9.944, 7.774, 7.73], [9.828, 3.072, 14.22], [0.074, 2.846, 11.766], [5.924, 9.937, 6.628], [8.842, 2.826, 7.875], [9.209, 9.192, 9.812], [4.935, 7.755, 5.564], [0.576, 4.932, 6.663], [10.242, 9.147, 5.535], [2.531, 9.285, 11.47], [8.312, 10.466, 9.629], [5.775, 2.674, 9.298], [5.98, 1.523, 8.168], [1.631, 2.041, 16.254], [10.134, 9.397, 16.033], [9.241, 3.903, 9.914], [3.144, 10.05, 14.26], [1.67, 0.915, 8.392], [10.326, 1.927, 5.905], [8.086, 10.448, 8.021], [2.243, 4.533, 10.132], [0.067, 10.127, 11.966], [6.988, 3.416, 17.643], [6.801, 3.262, 14.559], [1.425, 4.572, 23.934], [1.482, 10.06, 18.719], [8.43, 6.017, 22.404], [8.712, 8.509, 19.721], [3.671, 1.314, 18.04], [6.828, 7.256, 19.7], [8.749, 9.474, 16.927], [8.307, 1.026, 20.254], [6.673, 2.181, 21.928], [10.177, 2.271, 19.618], [1.418, 2.128, 23.871], [10.126, 0.484, 18.646], [3.174, 3.424, 23.51], [8.355, 6.084, 20.3], [6.675, 3.431, 23.514], [8.636, 3.477, 19.882], [4.928, 9.822, 23.931], [3.329, 2.268, 19.824], [10.172, 7.424, 21.913], [10.134, 7.014, 19.785], [6.558, 1.06, 18.255], [3.353, 9.183, 19.09], [8.197, 10.114, 18.759], [4.933, 10.185, 18.432], [6.678, 10.151, 22.117], [8.431, 9.829, 23.928], [5.235, 2.639, 17.256], [3.178, 4.895, 22.119], [9.958, 2.95, 17.567], [2.982, 7.247, 19.705], [10.174, 10.15, 22.107], [1.428, 6.051, 20.324], [3.173, 2.174, 21.923], [7.152, 7.183, 17.62], [4.928, 0.765, 22.408], [10.178, 8.678, 23.497], [1.426, 0.762, 22.396], [10.167, 2.178, 21.917], [1.576, 1.027, 20.232], [10.191, 6.672, 17.894], [2.509, 7.344, 15.167], [8.426, 2.136, 23.88], [4.928, 6.013, 22.407], [4.965, 4.664, 13.078], [3.179, 8.676, 23.501], [6.688, 7.429, 21.922], [3.181, 7.422, 21.918], [3.18, 10.147, 22.11], [4.922, 4.574, 23.939], [10.19, 10.457, 14.81], [4.927, 6.558, 20.102], [1.427, 7.381, 23.866], [4.938, 3.356, 19.242], [6.936, 2.585, 19.743], [5.425, 9.997, 14.749], [8.438, 7.385, 23.879], [6.677, 4.902, 22.125], [5.144, 1.454, 15.468], [8.426, 0.769, 22.402], [1.427, 6.008, 22.4], [1.14, 6.587, 16.562], [4.921, 2.131, 23.884], [4.952, 8.42, 13.478], [4.933, 7.382, 23.877], [8.427, 4.579, 23.935], [10.177, 4.895, 22.114], [1.017, 9.353, 16.887], [6.683, 8.679, 23.507], [10.173, 3.425, 23.506], [1.429, 9.822, 23.921], [7.292, 9.035, 14.805], [9.035, 5.069, 12.41], [1.131, 7.951, 12.916], [1.172, 4.637, 16.451], [2.559, 6.738, 17.887], [8.966, 6.616, 10.132], [1.055, 8.53, 19.765], [4.805, 0.93, 20.321], [4.445, 3.944, 15.958], [5.555, 6.526, 13.132], [3.603, 6.651, 12.602], [6.366, 9.179, 19.368], [1.598, 3.127, 18.784], [8.589, 5.745, 15.68], [2.866, 8.214, 13.644], [6.372, 6.577, 14.762], [1.558, 1.32, 14.298], [0.741, 7.93, 10.209], [5.146, 9.479, 16.609], [8.705, 9.802, 13.146], [4.977, 3.165, 14.368], [8.497, 3.651, 15.926], [7.899, 7.401, 15.944], [2.794, 4.56, 12.205]]}, "structure_after_r2SCAN": {"cell_angstrom": [10.5, 10.5, 29.0], "elements": "Si O Si O O O O O O Si O O O O Si Si O Si O Si O O O O Si O Si Si O O Si O O Si Si Si O O O Si O Si O O O Si Si Si Si O O O O O O O O O O O Si Si O O Si O O Si O O O O O O O Hf Hf O O Hf O O O Hf O O Hf O Hf O O Hf O Hf O O Hf Hf O O Hf O O Hf O O O O Hf Hf Hf O O O O O Hf O Hf O O O O O O O O Hf Hf O O O Hf Hf Hf O O O O O O Hf Hf O O O O O O O O O O Nb O O O O Nb O Y O O Y Nb Y Nb Y", "tags": "000101000011010100011110011110011111011001010010000110010001110111100011112121111121212121212111112212112121222211122122222112111221221212221222111111111111111111111111", "positions_angstrom": [[9.522, 5.212, 6.284], [1.116, 10.161, 7.494], [8.882, 2.516, 6.277], [4.527, 0.182, 11.215], [2.77, 6.05, 5.451], [8.802, 7.693, 12.391], [8.828, 3.955, 5.5], [6.67, 3.954, 8.85], [2.35, 8.626, 5.569], [1.227, 9.735, 5.904], [0.962, 4.715, 13.351], [6.826, 6.193, 11.601], [7.623, 1.512, 6.01], [4.384, 8.461, 9.782], [9.323, 7.994, 6.223], [3.374, 4.501, 9.038], [2.025, 3.406, 5.189], [4.542, 7.228, 8.734], [2.175, 1.933, 7.24], [3.574, 9.746, 10.335], [8.896, 1.258, 10.328], [0.666, 1.762, 9.332], [3.189, 2.294, 13.278], [5.944, 7.46, 7.916], [6.15, 8.318, 6.536], [6.509, 0.338, 12.918], [0.915, 2.732, 16.959], [9.812, 7.755, 9.364], [2.838, 0.218, 9.274], [8.635, 5.38, 7.651], [1.447, 2.0, 5.782], [6.949, 10.132, 10.458], [6.182, 2.121, 10.781], [10.137, 3.906, 12.942], [8.496, 6.331, 11.639], [10.018, 2.458, 10.264], [1.71, 0.561, 5.061], [4.251, 3.153, 9.347], [9.85, 7.451, 15.192], [3.375, 7.465, 6.02], [9.518, 6.581, 5.441], [6.055, 0.608, 11.394], [7.717, 8.217, 6.116], [4.398, 5.766, 9.355], [3.365, 7.484, 7.645], [2.111, 4.739, 6.165], [0.932, 8.802, 11.522], [8.258, 4.146, 8.626], [6.875, 0.624, 7.176], [3.033, 4.495, 7.46], [9.944, 7.774, 7.73], [9.678, 2.849, 14.064], [0.182, 2.853, 11.702], [5.924, 9.937, 6.628], [8.842, 2.826, 7.875], [9.132, 9.122, 9.853], [4.935, 7.755, 5.564], [0.576, 4.932, 6.663], [10.242, 9.147, 5.535], [2.527, 9.206, 11.435], [8.297, 10.434, 9.621], [5.771, 2.677, 9.298], [5.98, 1.523, 8.168], [1.526, 1.608, 15.993], [10.055, 8.941, 15.835], [9.217, 3.854, 9.92], [3.112, 9.714, 14.15], [1.67, 0.915, 8.392], [10.326, 1.927, 5.905], [8.086, 10.448, 8.021], [2.177, 4.505, 10.065], [0.137, 10.101, 12.022], [6.832, 2.97, 17.441], [6.711, 2.952, 14.325], [1.288, 4.063, 23.681], [1.352, 9.547, 18.515], [8.294, 5.508, 22.151], [8.571, 8.016, 19.504], [3.553, 0.871, 17.805], [6.691, 6.766, 19.451], [8.659, 8.92, 16.727], [8.191, 0.518, 20.014], [6.537, 1.672, 21.675], [10.03, 1.754, 19.379], [1.282, 1.62, 23.618], [9.99, -0.023, 18.392], [3.037, 2.915, 23.258], [8.218, 5.584, 20.034], [6.538, 2.922, 23.262], [8.495, 2.958, 19.651], [4.792, 9.314, 23.678], [3.181, 1.805, 19.59], [10.035, 6.915, 21.66], [10.001, 6.514, 19.528], [6.447, 0.589, 18.026], [3.227, 8.674, 18.81], [8.054, 9.61, 18.534], [4.8, 9.733, 18.229], [6.542, 9.642, 21.864], [8.294, 9.32, 23.676], [5.073, 2.231, 17.047], [3.042, 4.386, 21.866], [9.835, 2.46, 17.346], [2.853, 6.739, 19.442], [10.038, 9.641, 21.854], [1.29, 5.545, 20.067], [3.036, 1.665, 21.67], [7.026, 6.748, 17.381], [4.792, 0.257, 22.156], [10.041, 8.169, 23.244], [1.289, 0.254, 22.143], [10.03, 1.669, 21.664], [1.434, 0.535, 19.99], [10.08, 6.282, 17.617], [2.488, 6.961, 15.003], [8.29, 1.627, 23.627], [4.792, 5.505, 22.154], [4.838, 4.386, 12.887], [3.043, 8.168, 23.248], [6.552, 6.92, 21.669], [3.045, 6.914, 21.665], [3.043, 9.638, 21.857], [4.786, 4.066, 23.686], [10.071, 10.116, 14.728], [4.793, 6.053, 19.851], [1.291, 6.872, 23.613], [4.8, 2.888, 19.072], [6.787, 2.078, 19.518], [5.356, 9.688, 14.567], [8.301, 6.876, 23.626], [6.54, 4.393, 21.872], [5.06, 1.138, 15.26], [8.289, 0.261, 22.149], [1.29, 5.5, 22.147], [1.028, 6.128, 16.284], [4.784, 1.623, 23.631], [4.885, 8.132, 13.252], [4.796, 6.873, 23.624], [8.291, 4.07, 23.682], [10.04, 4.387, 21.862], [0.928, 8.839, 16.685], [6.546, 8.17, 23.254], [10.037, 2.916, 23.254], [1.292, 9.314, 23.668], [7.216, 8.752, 14.6], [9.029, 4.971, 12.353], [1.068, 7.795, 12.796], [1.021, 4.18, 16.274], [2.431, 6.23, 17.634], [8.997, 6.524, 10.063], [0.933, 8.027, 19.559], [4.669, 0.441, 20.072], [4.369, 3.614, 15.78], [5.477, 6.242, 12.91], [3.5, 6.369, 12.42], [6.224, 8.692, 19.135], [1.486, 2.636, 18.545], [8.48, 5.372, 15.457], [2.818, 7.882, 13.513], [6.28, 6.274, 14.526], [1.517, 0.868, 14.035], [0.731, 7.948, 10.139], [5.076, 9.094, 16.381], [8.609, 9.655, 13.063], [4.895, 2.884, 14.17], [8.356, 3.29, 15.785], [7.815, 7.035, 15.73], [2.616, 4.263, 12.147]]}, "run_times": ["melt and quench of 2 cells with the learned potential PET-MAD, 64 runs (168 atoms): 2,430 to 6,181 s each on 4 vCPUs (AMD EPYC, Intel Xeon).", "r²SCAN relaxation, 128 runs (168 atoms): 105 to 1,023 s each on 16 vCPUs (AMD EPYC, Intel Xeon).", "HSE06 single point, 4 runs (168 atoms): 433 to 1,474 s each on 16 vCPUs (AMD EPYC, Intel Xeon)."]}